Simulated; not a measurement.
{"formula": "Tl2PdF5", "space_group": "P4/mmm", "property": "band gap", "method": {"name": "HSE06, without phonons or spin–orbit coupling", "program": "dft", "known_error": "In our one test on a magnet of a 4d or 5d metal HSE06's gap was about 2 eV wider than the measured one, and in 44 magnetic insulators of 3d metals it missed by 0.7 eV on average."}, "notes": ["Whether the gap is direct is judged in the zone of the magnetic cell, which is twice as large as the crystal's primitive cell and folds its bands.", "Spin–orbit coupling, which is left out, may narrow this gap.", "In our tests on 202 insulators with thallium, it took 0.15 eV off the gap in the median, and up to 1.0.", "Excitations within a partly filled d shell can absorb light far below this gap.", "The remaining notes are on the crystal's structure and ground state.", "r²SCAN can choose the wrong magnetic order, or give one to a crystal that really has none."], "values": {"band_gap_eV": 2.72, "gap_type": "indirect", "least_direct_gap_eV": 3.01, "band_gap_with_spin_orbit_eV": null, "sizes_of_the_largest_moments_within_atomic_spheres_μB": {"Pd": 0.56}}, "structure": {"cell": {"a": 5.997, "c": 4.242}, "sites": [["Tl", "2e", 0, 0.5, 0.5], ["Pd", "1a", 0, 0, 0], ["F", "1b", 0, 0, 0.5], ["F", "4j", 0.231, 0.231, 0]], "relaxed_in": "r²SCAN", "starting_structure": "a calculated one from the Alexandria database"}, "ground_state": {"method": "r²SCAN", "program": "dft", "energy_above_hull_meV_per_atom": 44, "band_gap_eV": 1.08, "band_gap_with_spin_orbit_eV": 1.02, "magnetic_order": "antiferromagnetic"}, "notes_on_the_results": {"notes": ["HSE06 with spin–orbit coupling isn't set up here for magnets. The change that the coupling makes in r²SCAN would leave a gap of 2.66 eV, but what it does to this partly filled shell there needn't hold in HSE06."]}, "run_times": {"this_property": ["HSE06 single point with band energies (16 atoms, 3×3×3 k-mesh, bands at 4 k-points, spin-polarised): 28 s on 16 vCPUs (AMD EPYC)."]}}